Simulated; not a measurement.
{"formula": "C10H8Cl2CuN2", "space_group": "C2/c", "property": "magnetic ground state among collinear orders", "method": {"name": "r²SCAN+rVV10", "program": "dft", "known_error": "On insulators without a U in our tests, it told rightly whether a magnet has a net moment or is an antiferromagnet in 124 of 135, missed measured ordered moments by 0.4 μB on average, and gave an order to 9 of 22 that really have none. Its competing phases and elements may have used any of our builds. Put on one zero, their energies agreed within 0.13 meV per atom in nine of ten, but about one magnetic run in fifty ended in another state."}, "notes": ["The moments are spins alone, and a site's is that within a sphere whose radius is about 0.4 of its atom's shortest bond.", "r²SCAN binds monovalent Cu in halides too weakly against divalent Cu and the metal, by 0.3 to 0.5 eV for each Cu atom in our tests against measurement. So it makes the real CuCl, CuBr and CuI unstable, and halides with less Cu too stable.", "Without a U, the gap in r²SCAN+rVV10 of a compound with moments on an open d shell can be several times too narrow."], "caution": "Some of these results are doubtful; see the notes after them.", "structure": {"cell": {"a": 16.46, "b": 8.992, "c": 7.104, "beta": 110.41}, "sites": [["N", "8f", 0.0741, 0.2379, 0.3992], ["H", "8f", 0.062, 0.3887, 0.8517], ["H", "8f", 0.1712, 0.1162, 0.598], ["H", "8f", 0.2047, 0.4083, 0.1183], ["H", "8f", 0.2382, 0.1596, 0.2476], ["Cu", "4e", 0, 0.0672, 0.25], ["C", "8f", 0.0421, 0.3734, 0.3309], ["C", "8f", 0.0876, 0.4972, 0.9085], ["C", "8f", 0.1503, 0.2281, 0.5485], ["C", "8f", 0.1679, 0.4917, 0.5595], ["C", "8f", 0.1996, 0.3525, 0.6325], ["Cl", "8f", 0.089, 0.1082, 0.9461]], "relaxed_in": "r²SCAN+rVV10", "starting_structure": "a measured one from the Crystallography Open Database"}, "values": {"magnetic_order": "ferromagnetic", "kind_of_order_is_decided_in_this_method": false, "net_moment_μB_per_formula_unit": 1.0, "magnetisation_T": 0.047, "site_moments_μB": {"N": 0.06, "Cu": 0.62, "Cl": 0.08}, "list_of_orders": [{"order": "spins opposed in all of the Cu–Cu pairs at 3.75 Å and half at 8.41 Å", "energy_meV_per_magnetic_atom": -0.7}, {"order": "spins opposed in all of the Cu–Cu pairs at 3.75 Å and none at 8.41 Å", "energy_meV_per_magnetic_atom": -0.6}, {"order": "spins opposed in half of the Cu–Cu pairs at 3.75 Å and all at 8.41 Å", "energy_meV_per_magnetic_atom": -0.5}, {"order": "spins opposed in half of the Cu–Cu pairs at 3.75 Å and none at 8.41 Å", "energy_meV_per_magnetic_atom": -0.5}, {"order": "parallel spins", "energy_meV_per_magnetic_atom": 0}]}, "ground_state": {"method": "r²SCAN+rVV10", "program": "dft", "energy_above_hull_meV_per_atom": 248}, "notes_on_the_results": {"notes": ["By their coarse meshes of k-points, the list's energies can be several meV off.", "The lowest orders that were compared lie within 1 meV per magnetic atom of each other, so in this method the crystal would order only below about 10 K, if at all, unless other pairs of spins couple more strongly.", "The magnetic order is undecided, since the lowest states are too close to rank with confidence. One of them has opposed spins and no net moment, and the values are for another.", "No state is clearly lower than this one, of those found from ten collinear starts. The list's distances and energies, per Cu, are from rougher runs with fewer k-points, on the structure relaxed from parallel spins. With the full k-points, and relaxed only where that promised a gain, the best other state lies 0.7 meV per Cu lower. That is so slight that parallel spins are shown by convention. The gap depends on the order: in r²SCAN+rVV10 and on the same k-points, another state, with opposed spins and no net moment, has a gap that is 0.12 eV wider. The list leaves out further states, from −0.4 up."]}}